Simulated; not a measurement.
{"formula": "Sr2PdAuIn4", "space_group": "Amm2", "property": "surface energy and work function", "of": {"face": "(0 0 1)", "terminations": ["Sr, with 2 In at 0.93 Å and Pd at 1.70 Å beneath it as cut", "Sr, with 2 In at 0.97 Å and Au at 1.75 Å beneath it as cut"]}, "method": {"name": "r²SCAN on a slab", "program": "dft", "known_error": "In our r²SCAN tests, work functions were 0.2 eV too low on average and up to 0.7 (37 faces of 16 crystals), and five elements' mean surface energies within 21% of measurement; compounds' are untested."}, "notes": ["The surface stress is rough: in our test on one face of a metal, it went from 0.8 to 1.9 N/m with the mesh and the thickness.", "The cut breaks 22.1 Sr–In (3.62 to 3.67 Å), 5.5 In–In (3.43 Å), 2.8 Sr–Au (3.17 Å) and 2.8 Sr–Pd (3.12 Å) bonds per nm², for the two new faces together.", "The slab's two sides differ, so its energy and stress are their means, and any pair of numbers is in the order of the terminations.", "The slab is bare and stoichiometric. A learned potential (PET-OMat) chose its cut and starting positions, from which r²SCAN relaxed it, with its middle held. A reconstruction may have been missed, and no other thickness was tried.", "The values leave out spin–orbit coupling."], "structure": {"cell": {"a": 7.871, "b": 4.593, "c": 11.173}, "sites": [["Sr", "2a", 0, 0, 0], ["Sr", "2b", 0.5, 0, 0.1273], ["Pd", "2a", 0, 0, 0.2793], ["Au", "2b", 0.5, 0, 0.8435], ["In", "4c", 0.1916, 0, 0.711], ["In", "4c", 0.2996, 0, 0.4134]], "relaxed_in": "r²SCAN", "starting_structure": "a calculated one from the Open Quantum Materials Database", "slab": {"atoms": 24, "thickness_A": 16.8, "surface_cell": {"a": 4.59, "b": 7.87, "gamma": 90.0}}}, "values": {"mean_surface_energy_J_per_m2": 0.63, "work_function_eV": [2.66, 2.69], "mean_tensile_surface_stress_averaged_over_directions_N_per_m": 0.4, "outer_atoms_move_out_from_slab_middle_A": [{"Sr": -0.13}, {"Sr": -0.16}]}, "ground_state": {"method": "r²SCAN", "program": "dft", "energy_above_hull_meV_per_atom": 4, "magnetic_order": "none"}, "notes_on_the_results": {"notes": ["Another cut of this face gives 0.74 J/m², as the mean of its two sides."]}, "run_times": {"this_property": ["The learned potential PET-OMat, first guess at the structure, which DFT may not use (8 atoms): 8 s on 4 vCPUs (AMD EPYC).", "The learned potential PET-OMat, screening and relaxations of candidate slabs, 3 runs (at most 112 atoms): from 33 s (1 face) to 3.2 min (14 faces) on 16 vCPUs (Intel Xeon), summing to 4.6 min.", "r²SCAN relaxation in a fixed cell, 6 runs (cell with vacuum): from 28 s (16 atoms, 64 k-points, 4 steps) to 2.5 min (48 atoms, 24 k-points, 5 steps) on 16 vCPUs, summing to 7.7 min.", "r²SCAN single point, 11 runs: from 12 s (8 atoms, 1,008 k-points) to 2.0 min (8 atoms, 1,015 k-points) on 16 vCPUs, summing to 11 min.", "Together these used 6.3 vCPU-hours.", "These runs were for 6 cuts of its faces together."]}}